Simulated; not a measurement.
{"formula": "Y6NiTe5", "space_group": "C2/m", "property": "relaxed structure and formation energy", "method": {"name": "r²SCAN+rVV10", "program": "dft"}, "notes": ["A learned potential took the relaxation's first steps, and DFT finished it. No distortion of lower symmetry was looked for, except any that an order of spins or orbitals brings, so the crystal may be unstable against one.", "The values with spin–orbit coupling rest on a further run, with no atom moved. All the others leave it out.", "The hull is built from a list of measured and predicted phases of these elements, in the same method. Most of those were relaxed by a learned potential and then loosely by DFT, which in a few left the potential's cell as it was.", "In our tests the cohesive energies of 22 transition metals missed by 0.4 eV per atom on average, and a compound carries its elements' errors in proportion.", "The states at the Fermi level are averaged over about 0.1 eV.", "A label such as Y1 counts that element's sites, in the structure's order.", "Our list of phases has no other structure of this formula, so none was compared."], "values": {"formation_energy_eV_per_atom": -1.422, "energy_above_hull_meV_per_atom": 0, "cohesive_energy_eV_per_atom": 5.05, "band_gap_eV": 0.0, "states_at_fermi_level_per_eV_per_atom": 0.27, "unenhanced_sommerfeld_coefficient_mJ_per_K2_per_mol_of_atoms": 0.64, "density_g_per_cm3": 5.96, "volume_Å3_per_atom": 28.55, "magnetic_order": "none", "formation_energy_with_spin_orbit_eV_per_atom": -1.415, "band_gap_with_spin_orbit_eV": 0.0, "states_at_fermi_level_with_spin_orbit_per_eV_per_atom": 0.27, "dimensions_of_bonding": 3, "is_polar": false, "nearest_neighbours_Å": {"Y–Ni": 2.67, "Y–Te": 3.08}, "neighbours": {"Y1": "1 Ni at 2.71 Å and 5 Te (2 at 3.11, 2 at 3.16 and 1 at 3.40 Å)", "Y2": "1 Ni at 2.67 Å and 5 Te at 3.08 to 3.31 Å", "Ni": "6 Y (4 at 2.67 and 2 at 2.71 Å) [octahedron]", "Te1": "6 Y (4 at 3.08 and 2 at 3.40 Å)", "Te2": "6 Y (2 at 3.10 and 4 at 3.11 Å)", "Te3": "6 Y (2 at 3.09, 2 at 3.16 and 2 at 3.31 Å)"}, "shortest_distances_of_other_pairs_Å": {"Y–Y": 3.77}, "lowest_mixture_of_other_formulas": [{"formula": "YTe", "space_group": "P6_3/mmc", "share_of_atoms": 0.833, "formation_energy_eV_per_atom": -1.578, "structure_is_by_analogy": true}, {"formula": "YNi", "space_group": "Pnma", "share_of_atoms": 0.167, "formation_energy_eV_per_atom": -0.363, "structure_is_from": "the Materials Project"}], "energy_above_that_mixture_meV_per_atom": -47}, "structure": {"cell": {"a": 7.519, "b": 12.963, "c": 7.459, "beta": 109.54}, "sites": [["Y", "4i", 0.2136, 0, 0.77], ["Y", "8j", 0.2177, 0.1456, 0.2203], ["Ni", "2a", 0, 0, 0], ["Te", "2d", 0, 0.5, 0.5], ["Te", "4g", 0, 0.3356, 0], ["Te", "4h", 0, 0.1813, 0.5]], "relaxed_in": "r²SCAN+rVV10", "before_relaxation": {"source": "a guess, made by putting other elements into another crystal's structure, and relaxing or resizing it with learned potentials", "space_group": "C2/m", "cell": {"a": 7.555, "b": 13.041, "c": 7.479, "beta": 109.57}, "sites": [["Y", "4i", 0.2113, 0, 0.7694], ["Y", "8j", 0.2178, 0.1451, 0.2197], ["Ni", "2a", 0, 0, 0], ["Te", "2d", 0, 0.5, 0.5], ["Te", "4g", 0, 0.3363, 0], ["Te", "4h", 0, 0.181, 0.5]]}}, "notes_on_the_results": {"notes": ["Through its 5 Te, each Y shares edges with 8 Y, and corners with 9 Y (Y–Te–Y 74 to 180°). That count leaves out Ni.", "The formation energy is relative to hcp Y (ferromagnetic in r²SCAN+rVV10, unlike the real metal; the moments lower that metal by about 40 meV per Y atom), ferromagnetic fcc Ni and trigonal Te.", "The YTe in the mixture lies 35 meV per atom below a measured form, which is in space group Fm-3m (COD 9008769).", "The relaxed crystal is itself among the listed phases, one built by analogy with a form of Y₆NiSe₅.", "No lower state came from starting with parallel spins.", "It has no gap, as the valence and conduction bands overlap, by at least 0.23 eV.", "With spin–orbit coupling it has no gap, as the valence and conduction bands overlap by at least 0.22 eV. Without it there is none, as they overlap by at least 0.23 eV. The two overlaps come from different k-points, so a change in them needn't all be the coupling's."], "on_the_method": {"known_error": "On compounds with a large volume per atom in our tests, it missed measured formation enthalpies by 0.06 eV per atom and volumes by 1.7% on average. Its competing phases and elements may have used any of our builds. Put on one zero, their energies agreed within 0.13 meV per atom in nine of ten, but about one magnetic run in fifty ended in another state."}}, "run_times": {"relaxation_and_ground_state": ["The learned potential PET-OMat, first guess at the structure, which DFT may not use (12 atoms): 9 s on 4 vCPUs (AMD EPYC).", "r²SCAN+rVV10 single point (12 atoms, 3×3×3 k-mesh, spin-polarised): 26 s on 4 vCPUs (AMD EPYC).", "r²SCAN+rVV10 single point, 4 runs (12 atoms): from 10 s (96 k-points, light settings) to 16 s (96 k-points, spin-polarised, light settings) on 16 vCPUs (AMD EPYC), summing to 55 s.", "r²SCAN+rVV10 relaxation (12 atoms, 5×5×5 k-mesh, 5 steps): 14 s on 16 vCPUs (AMD EPYC).", "r²SCAN+rVV10 single point with band energies, 3 runs (12 atoms, 135 k-points): from 11 s (bands at 22 k-points) to 26 s (bands at 211 k-points) on 16 vCPUs (AMD EPYC), summing to 51 s.", "r²SCAN+rVV10 single point with density of states (12 atoms, 4×4×4 k-mesh, 8×8×8 k-mesh for the density of states): 13 s on 16 vCPUs (AMD EPYC).", "r²SCAN+rVV10+SOC single point with density of states (12 atoms, 4×4×4 k-mesh, 8×8×8 k-mesh for the density of states): 49 s on 16 vCPUs (AMD EPYC).", "r²SCAN+rVV10+SOC single point with band energies (12 atoms, 4×4×4 k-mesh, bands at 12 k-points): 24 s on 16 vCPUs (AMD EPYC).", "Together these used 57 vCPU-minutes."]}}